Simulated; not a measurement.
{"formula": "C10H13ClO2", "space_group": "P2_1", "property": "relaxed structure and formation energy", "method": {"name": "r²SCAN+rVV10", "program": "dft", "known_error": "On molecular and organic crystals with hydrogen in our tests, none with a Hubbard U, it put 14 formation energies 0.1 eV per atom below their measured enthalpies, and made volumes 5% too small, on average. Its competing phases and elements may have used any of our builds. Put on one zero, their energies agreed within 0.13 meV per atom in nine of ten, but about one magnetic run in fifty ended in another state."}, "notes": ["The hull is built from a list of measured and predicted phases of these elements, in the same method. Most of those were relaxed by a learned potential and then loosely by DFT, which in a few left the potential's cell as it was.", "The formation energy leaves out zero-point energy, which matters with so much hydrogen.", "The cohesive energy is relative to free atoms, and not to free molecules.", "An organic compound can lie far above the hull and still keep, since its bonds change only over high barriers.", "The groups are judged by their atoms' distances, and leave out bonds to metals.", "A label such as C1 counts that element's sites, in the structure's order.", "The formation energy is relative to graphite, H₂ molecules, O₂ molecules and Cl₂ molecules.", "Our list of phases has no other structure of this formula, so none was compared.", "In a crystal of molecules, the gap in r²SCAN+rVV10 was typically 35 to 45% narrower than by G₀W₀ in our tests."], "structure": {"cell": {"a": 5.906, "b": 8.678, "c": 9.475, "beta": 106.32}, "sites": [["C", "2a", 0.0179, 0, 0.3369], ["C", "2a", 0.0536, 0.0901, 0.0932], ["C", "2a", 0.111, 0.585, 0.2122], ["C", "2a", 0.1429, 0.089, 0.246], ["C", "2a", 0.168, 0.1694, 0.0055], ["C", "2a", 0.311, 0.8404, 0.7023], ["C", "2a", 0.3501, 0.1698, 0.311], ["C", "2a", 0.3628, 0.2905, 0.5342], ["C", "2a", 0.375, 0.2499, 0.0743], ["C", "2a", 0.469, 0.2526, 0.2266], ["H", "2a", -0.0838, 0.3816, 0.6479], ["H", "2a", 0.1075, 0.5274, 0.9563], ["H", "2a", 0.1706, 0.4933, 0.7183], ["H", "2a", 0.0833, 0.463, 0.1843], ["H", "2a", 0.1414, 0.6006, 0.3302], ["H", "2a", 0.0445, 1.0502, 0.4458], ["H", "2a", 0.1699, 0.2947, 0.5018], ["H", "2a", 0.1701, 0.8079, 0.7503], ["H", "2a", 0.2641, 0.6267, 0.18], ["H", "2a", 0.2542, 0.8171, 0.585], ["H", "2a", 0.3377, 0.9647, 0.7191], ["H", "2a", 0.4308, 0.4007, 0.5073], ["H", "2a", 0.427, 0.2696, 0.6522], ["O", "2a", 0.094, 0.1729, 0.8568], ["O", "2a", 0.4425, 0.1652, 0.4621], ["Cl", "2a", 0.5193, 0.3498, 0.9662]], "relaxed_in": "r²SCAN+rVV10", "before_relaxation": {"source": "a measured one from the Crystallography Open Database", "space_group": "P2_1", "cell": {"a": 6.074, "b": 9.125, "c": 9.445, "beta": 103.11}, "sites": [["C", "2a", 0.0396, 0, 0.3411], ["C", "2a", 0.0654, 0.0885, 0.0958], ["C", "2a", 0.1065, 0.5904, 0.2079], ["C", "2a", 0.1529, 0.089, 0.2448], ["C", "2a", 0.1652, 0.168, 0.0025], ["C", "2a", 0.3395, 0.8411, 0.7295], ["C", "2a", 0.3451, 0.1711, 0.2994], ["C", "2a", 0.3471, 0.2762, 0.5264], ["C", "2a", 0.3576, 0.2482, 0.0601], ["C", "2a", 0.4519, 0.2526, 0.2091], ["H", "2a", 0.027, 0.4143, 0.7102], ["H", "2a", 0.0632, 0.5334, 0.9423], ["H", "2a", 0.076, 0.5577, 0.6312], ["H", "2a", 0.0913, 0.4917, 0.172], ["H", "2a", 0.1264, 0.5897, 0.3116], ["H", "2a", 0.1493, 0.9711, 0.4266], ["H", "2a", 0.1854, 0.2675, 0.5044], ["H", "2a", 0.2237, 0.817, 0.7799], ["H", "2a", 0.2355, 0.6354, 0.1829], ["H", "2a", 0.287, 0.8191, 0.628], ["H", "2a", 0.3744, 0.9436, 0.7412], ["H", "2a", 0.3884, 0.3722, 0.4999], ["H", "2a", 0.4056, 0.2612, 0.6286], ["O", "2a", 0.0912, 0.1712, 0.8557], ["O", "2a", 0.4392, 0.1687, 0.4466], ["Cl", "2a", 0.4855, 0.3481, 0.9445]]}}, "values": {"formation_energy_eV_per_atom": -0.214, "energy_above_hull_meV_per_atom": 197, "cohesive_energy_eV_per_atom": 4.62, "band_gap_eV": 3.88, "gap_is_direct": false, "least_direct_gap_eV": 3.89, "density_g_per_cm3": 1.43, "volume_Å3_per_atom": 8.96, "magnetic_order": "none", "covalent_groups_of_non_metals_per_formula_unit": {"C10H13ClO2": 1}, "dimensions_of_bonding": 0, "is_polar": true, "nearest_neighbours_Å": {"C–H": 1.08, "C–O": 1.35, "C–C": 1.39, "C–Cl": 1.74}, "neighbours": {"C1 and C6": "3 H at 1.09 Å and 1 C at 1.49 to 1.50 Å", "C2": "1 H at 1.08 Å and 2 C at 1.39 Å (C–C–C 121°)", "C3 and C8": "3 H at 1.09 Å and 1 O at 1.43 Å", "C4 and C10": "3 C at 1.39 to 1.50 Å", "C5 and C7": "1 O at 1.35 to 1.38 Å and 2 C at 1.39 to 1.40 Å", "C9": "2 C at 1.39 and 1.40 Å (122° apart) and 1 Cl at 1.74 Å", "H1, H2, H3, H4, H5, H6, H7, H8, H9, H10, H11, H12 and H13": "1 C at 1.08 to 1.09 Å", "O1 and O2": "2 C at 1.35 to 1.43 Å (113 to 117° apart)", "Cl": "1 C at 1.74 Å"}, "lowest_mixture_of_other_formulas": [{"formula": "CH4", "space_group": "I-43m", "share_of_atoms": 0.385, "formation_energy_eV_per_atom": -0.258, "structure_is_from": "the Materials Project"}, {"formula": "C", "share_of_atoms": 0.308}, {"formula": "(H3O)Cl·2H2O", "space_group": "Cc", "share_of_atoms": 0.211, "formation_energy_eV_per_atom": -1.036, "structure_is_from": "the Materials Project"}, {"formula": "(H3O)Cl", "space_group": "R3m", "share_of_atoms": 0.096, "formation_energy_eV_per_atom": -0.969, "structure_is_from": "the Materials Project"}], "energy_above_that_mixture_meV_per_atom": 197}, "measured": ["The calculation began from the structure of COD 2014177 (Wiedenfeld et al., Acta Crystallographica C, 2004, doi:10.1107/S0108270104013551)."], "notes_on_the_results": {"notes": ["DFT reaches this structure both by itself and after a learned potential has taken the relaxation's first steps. No distortion of lower symmetry was looked for, except any that an order of spins or orbitals brings, so the crystal may be unstable against one.", "Its volume ends 9% smaller than in the measured structure from which it began. The calculation leaves out thermal and zero-point expansion.", "The strongest bonds, judged by their lengths, form separate C₁₀H₁₃O₂Cl groups, and the shortest contact between those is H–H at 2.22 Å. Between atoms other than H it is C–Cl at 3.30 Å.", "No moments survive from a start with parallel spins.", "The band gap is indirect, from the zone-boundary point k = (0.5, 0, −0.5) to a point near k = (0.38, 0, −0.62). At their nearest, the two edges' k-points lie 0.17 Å⁻¹ apart. The least direct gap lies at the zone-boundary point k = (0.5, 0, 0). Here k is in the reciprocal axes of the conventional cell."]}, "run_times": {"relaxation_and_ground_state": ["The learned potential PET-MAD, first guess at the structure, which DFT may not use (52 atoms): 45 s on 4 vCPUs (AMD EPYC).", "r²SCAN+rVV10 single point, 2 runs (52 atoms, 20 k-points, spin-polarised): 14 to 17 s each on 16 vCPUs (AMD EPYC).", "r²SCAN+rVV10 relaxation, 5 runs (52 atoms): from 12 s (24 k-points, 2 steps) to 46 s (20 k-points, 20 steps) on 16 vCPUs (AMD EPYC), summing to 2.5 min.", "r²SCAN+rVV10 single point with band energies, 3 runs (52 atoms, 24 k-points): from 12 s (bands at 11 k-points) to 31 s (bands at 81 k-points) on 16 vCPUs (AMD EPYC), summing to 60 s.", "Together these used 68 vCPU-minutes."]}}